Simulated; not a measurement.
{"formula": "Y4CO3", "space_group": "P2/c", "property": "band gap", "method": {"name": "HSE06, without phonons or spin–orbit coupling", "program": "dft", "known_error": "In our tests HSE06 closed several narrow gaps, of up to 0.3 eV, and an optical one of 0.75 eV. A zero can also be false where the real crystal has a lower symmetry."}, "notes": ["The calculation keeps the crystal's symmetry, so it could miss a gap that needs orbitals or charges to order, or atoms to pair."], "structure": {"cell": {"a": 5.963, "b": 6.906, "c": 5.975, "beta": 109.35}, "sites": [["Y", "4g", 0.2452, 0.1206, -0.0001], ["Y", "4g", 0.246, 0.3704, 0.4949], ["C", "2e", 0, 0.131, 0.25], ["O", "2e", 0, 0.6206, 0.25], ["O", "2f", 0.5, 0.3809, 0.25], ["O", "2f", 0.5, 0.8663, 0.25]], "relaxed_in": "r²SCAN", "starting_structure": "a calculated one from the Alexandria database"}, "values": {"band_gap_eV": 0.0}, "ground_state": {"method": "r²SCAN", "program": "dft", "energy_above_hull_meV_per_atom": 41, "band_gap_eV": 0.0, "magnetic_order": "none"}, "run_times": {"this_property": ["HSE06 single point with band energies (16 atoms, 72 k-points, bands at 10 k-points): 41 s on 16 vCPUs (AMD EPYC)."]}}